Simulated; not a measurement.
{"formula": "Ca2AgAu3Al4", "space_group": "P-4m2", "property": "Mössbauer parameters", "of": {"nucleus": "197Au"}, "method": {"name": "r²SCAN", "program": "dft", "known_error": "Those of linear gold(I) were 11 to 38% too small, and those of square-planar gold(III) up to 1.9 mm/s off, most of all where the measured one is near zero."}, "notes": ["Spin–orbit coupling is left out, which can move the gradients at and beside Au. In our tests it moved some heavy elements' by next to nothing, and Bi's in Bi₂Se₃ by over half.", "The line was fitted to shifts from −1.47 to +2.45 mm/s, so one outside that range may be further off."], "caution": "Some of these results are doubtful; see the notes after them.", "values": {"sites": {"Au1": {"isomer_shift_mm_per_s": null, "quadrupole_splitting_mm_per_s": 0.06}, "Au2": {"isomer_shift_mm_per_s": null, "quadrupole_splitting_mm_per_s": 0.14}}}, "structure": {"cell": {"a": 4.352, "c": 10.641}, "sites": [["Ca", "2g", 0, 0.5, 0.2515], ["Ag", "1a", 0, 0, 0], ["Au", "1b", 0.5, 0.5, 0], ["Au", "2g", 0, 0.5, 0.6328], ["Al", "1c", 0.5, 0.5, 0.5], ["Al", "1d", 0, 0, 0.5], ["Al", "2g", 0, 0.5, 0.8685]], "relaxed_in": "r²SCAN", "starting_structure": "a calculated one from the Alexandria database"}, "ground_state": {"method": "r²SCAN", "program": "dft", "energy_above_hull_meV_per_atom": 16, "magnetic_order": "none"}, "notes_on_the_results": {"notes": ["The parameters are for atoms at rest. Velocities are for the γ ray of 77.3 keV. The splitting has the sign of eQVzz, for the ground level's tabulated quadrupole moment Q of +547 mb (Stone, IAEA, INDC(NDS)-0833, 2021). A site's number counts its element's sites in the structure's order.", "At Au1 the isomer shift comes out as +4.57 mm/s.", "At Au1, a coarser mesh of k-points changes the quadrupole splitting by 0.04 mm/s.", "So its gradient, in 10²¹ V/m², isn't given as a value: Vzz = +0.60 along c and η = 0.", "At Au2 the isomer shift comes out as +5.81 mm/s.", "At Au2, a coarser mesh of k-points changes the quadrupole splitting by 0.04 mm/s.", "So its gradient, in 10²¹ V/m², isn't given as a value: Vzz = +1.29 along c (towards a neighbouring Al) and η = 0.11.", "By Löwdin's projections in the DFT code, Au1's d orbitals hold 9.60 electrons, and dxy + dx²−y² − (dxz + dyz)/2 − dz² is 0.00, with z along the axis of Vzz; Au2's d orbitals hold 9.57 electrons, and dxy + dx²−y² − (dxz + dyz)/2 − dz² is 0.00, with z along the axis of Vzz. These counts move charge from anions to cations, so they compare only between sites with like neighbours, and to about 0.03 electron. A positive imbalance makes Vzz more positive, but uneven p orbitals, which aren't counted, often outweigh it.", "The isomer shift is against a source in Pt, from the density at the nucleus by a straight line that is fitted to the measured shifts of 12 sites. It misses those by nearly a fifth of their range, so the shift isn't given as a value."]}, "run_times": {"this_property": ["r²SCAN single point with electric field gradients (10 atoms, 1,960 k-points): 2.0 min on 4 vCPUs (Intel Xeon).", "r²SCAN single point with electric field gradients on a coarser k-mesh as a check (10 atoms, 968 k-points): 75 s on 4 vCPUs (Intel Xeon).", "r²SCAN single point (10 atoms, 432 k-points): 25 s on 4 vCPUs (AMD EPYC).", "Together these used 15 vCPU-minutes."]}}